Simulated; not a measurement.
{"formula": "YRh2P2", "space_group": "P4/nmm", "property": "optical response and colour of a metal", "method": {"name": "r²SCAN", "program": "dft", "known_error": "In our tests on 21 metals, its reflectance near 633 nm missed the measured one by 4 percentage points in the median, but by 19 to 28 in copper, TiN and AuAl₂, and in an earlier test by 38 in VN."}, "notes": ["The spectrum is that of independent particles, without local fields or spin–orbit coupling. The free electrons' damping isn't calculated, but taken as 0.1 eV. The transitions between bands are smeared by 0.1 eV, and their lifetimes, which would smooth peaks and dips, are left out.", "A reflectance is a flat surface's at normal incidence, and the colour is that of its mirror reflection in daylight. They and ε are means over polarisations. The film is free-standing and has that mean ε, and the sunlight is AM1.5G. The sphere is far smaller than the wavelength, and a value for a range is a mean over photon energy. The dip is the lowest clear local minimum from 390 to 750 nm, and its place is only rough.", "The lowest plasmon is taken as the first energy at which ε₁ rises through zero with an ε₂ under 2, or under 5 if that zero is sharp. The strongest peak of energy loss can lie far higher. Over 8 eV ε₁ often grazes zero, so the plasmon can be many eV wide, and another zero could have counted. Its energy hasn't been tested against measurement."], "structure": {"origin_choice": 2, "cell": {"a": 4.103, "c": 9.443}, "sites": [["Y", "2c", 0.25, 0.25, 0.2586], ["Rh", "2a", 0.75, 0.25, 0], ["Rh", "2c", 0.25, 0.25, 0.613], ["P", "2b", 0.75, 0.25, 0.5], ["P", "2c", 0.25, 0.25, 0.8604]], "relaxed_in": "r²SCAN", "starting_structure": "a calculated one from the Alexandria database"}, "values": {"unscreened_plasma_energy_of_free_electrons_eV": 3.62, "least_unscreened_plasma_energy_over_polarisations_eV": 2.85, "polarisation_of_plasmon_and_onset": "across c", "lowest_plasmon_eV": 19.47, "interband_onset_eV": null, "reflectance_percent": {"450 nm": 44, "550 nm": 47, "633 nm": 47, "650 nm": 49}, "permittivity_at_633_nm": {"ε1": 2.2, "ε2": 17}, "dip_in_reflectance": {"wavelength_nm": 480, "reflectance_percent": 41}, "interband_ε2": {"0.5 eV": 40, "0.75 eV": 29, "1 eV": 20, "1.25 eV": 18, "1.5 eV": 18, "2 eV": 16, "3 eV": 14, "5 eV": 7.7}, "colour_CIELAB": {"L*": 74, "a*": 1, "b*": 3, "C*": 3}, "sunlight_absorbed_by_an_opaque_piece_percent": 49, "daylight_through_a_10_nm_film_percent": 30, "width_of_hyperbolic_range_eV": 0.0, "absorption_of_a_small_sphere_in_water_um2_per_um3": {"400 to 700 nm": 15, "700 to 1350 nm": 6.5}, "mean_interband_ε2_from_800_to_2500_nm": 23}, "ground_state": {"method": "r²SCAN", "program": "dft", "energy_above_hull_meV_per_atom": 65, "magnetic_order": "none"}, "notes_on_the_results": {"notes": ["The free electrons' plasma energy is 3.62 eV (4.0 across c and 2.8 along c). The plasmon is given for light polarised across c, where the crystal conducts best. That polarisation's ε₁ first rises through zero at 1.24 eV, but with an ε₂ of 17 that is too damped to count as a plasmon. The lowest zero that is sharp, or has little loss, is the plasmon at 19.47 eV.", "For light polarised across c, the ε₂ of the transitions between bands is already over 1 at 0.3 eV, the lowest energy that is looked at, so no onset is given. A clear window, in which it stays under 1 just above the plasmon, is looked for only where the plasmon lies under 5 eV.", "At 633 nm, by axis, ε is 3.6 + 13i across c and −0.58 + 24i along c. Depending on the polarisation, it reflects 42% across c and 57% along c, a contrast of 15 points.", "The absorption of a small sphere of it in water has no strong, clear peak between 0.5 and 5 eV, but rises to 50 μm² per μm³ by 5 eV. The sphere's plasmon needs ε₁ near −3.5 and a small ε₂.", "From 0.61 eV to 1.24 eV, ε₁ is negative for one polarisation and positive for another, and that is the widest of several such stretches. But to count as hyperbolic it has to be larger in size than ε₂ in both, and no such range is 0.05 eV wide. Within that stretch it comes nearest at 1.06 eV, where ε is −3.9 + 19i across c and 4.8 + 24i along c."]}, "run_times": {"this_property": ["r²SCAN single point with independent-particle optics (10 atoms, 384 k-points, 192-point k-mesh for the optics, 135 bands, k·p interpolation between the k-points): 78 s on 4 vCPUs (AMD EPYC)."]}}